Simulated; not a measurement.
{"formula": "La3Au3Ga", "space_group": "C2/m", "property": "Mössbauer parameters", "of": {"nucleus": "197Au"}, "method": {"name": "r²SCAN", "program": "dft", "known_error": "Those of linear gold(I) were 11 to 38% too small, and those of square-planar gold(III) up to 1.9 mm/s off, most of all where the measured one is near zero."}, "notes": ["Spin–orbit coupling is left out, which can move the gradients at and beside Au. In our tests it moved some heavy elements' by next to nothing, and Bi's in Bi₂Se₃ by over half.", "The line was fitted to shifts from −1.47 to +2.45 mm/s, so one outside that range may be further off."], "values": {"sites": {"Au1": {"isomer_shift_mm_per_s": null, "quadrupole_splitting_mm_per_s": 2.56, "Vzz_1e21_V_per_m2": 23.6, "asymmetry": 0.35, "Vzz_axis": "at 86° to its shortest bond (to Ga)"}, "Au2": {"isomer_shift_mm_per_s": null, "quadrupole_splitting_mm_per_s": 1.18, "Vzz_1e21_V_per_m2": 10.1, "asymmetry": 0.77, "Vzz_axis": "along b"}, "Au3": {"isomer_shift_mm_per_s": null, "quadrupole_splitting_mm_per_s": -2.05, "Vzz_1e21_V_per_m2": -18.8, "asymmetry": 0.41, "Vzz_axis": "at 14° to its shortest bond (to Ga)"}}}, "structure": {"cell": {"a": 11.213, "b": 4.393, "c": 15.73, "beta": 109.75}, "sites": [["La", "4i", 0.0387, 0, 0.3934], ["La", "4i", 0.0964, 0, 0.9197], ["La", "4i", 0.248, 0, 0.2342], ["Au", "4i", 0.3628, 0, 0.4521], ["Au", "4i", 0.3763, 0, 0.9227], ["Au", "4i", 0.4689, 0, 0.7643], ["Ga", "4i", 0.2574, 0, 0.6069]], "relaxed_in": "r²SCAN", "starting_structure": "a calculated one from the Alexandria database"}, "ground_state": {"method": "r²SCAN", "program": "dft", "energy_above_hull_meV_per_atom": 62, "magnetic_order": "none"}, "notes_on_the_results": {"notes": ["The parameters are for atoms at rest. Velocities are for the γ ray of 77.3 keV. The splitting has the sign of eQVzz, for the ground level's tabulated quadrupole moment Q of +547 mb (Stone, IAEA, INDC(NDS)-0833, 2021). A site's number counts its element's sites in the structure's order.", "At Au1 the isomer shift comes out as +5.08 mm/s.", "At Au2 the isomer shift comes out as +6.72 mm/s.", "At Au3 the isomer shift comes out as +6.44 mm/s.", "By Löwdin's projections in the DFT code, Au1's d orbitals hold 9.53 electrons, and dxy + dx²−y² − (dxz + dyz)/2 − dz² is −0.02, with z along the axis of Vzz; Au2's d orbitals hold 9.59 electrons, and dxy + dx²−y² − (dxz + dyz)/2 − dz² is 0.00, with z along the axis of Vzz; Au3's d orbitals hold 9.56 electrons, and dxy + dx²−y² − (dxz + dyz)/2 − dz² is +0.01, with z along the axis of Vzz. These counts move charge from anions to cations, so they compare only between sites with like neighbours, and to about 0.03 electron. A positive imbalance makes Vzz more positive, but uneven p orbitals, which aren't counted, often outweigh it.", "The isomer shift is against a source in Pt, from the density at the nucleus by a straight line that is fitted to the measured shifts of 12 sites. It misses those by nearly a fifth of their range, so the shift isn't given as a value."]}, "run_times": {"this_property": ["r²SCAN single point with electric field gradients (14 atoms, 540 k-points): 1.8 min on 16 vCPUs (Intel Xeon).", "r²SCAN single point with electric field gradients on a coarser k-mesh as a check (14 atoms, 288 k-points): 85 s on 4 vCPUs (Intel Xeon).", "r²SCAN single point (14 atoms, 288 k-points): 27 s on 16 vCPUs (AMD EPYC).", "Together these used 42 vCPU-minutes."]}}